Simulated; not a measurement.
{"property": "hyperfine couplings of a paramagnetic defect, as ESR and ENDOR would see them", "host": "monoclinic HfO₂", "formula": "HfO2", "defect": "an interstitial C", "symbol": "C_i", "charge": 3, "spin_S": "1/2", "method": "Every coupling is calculated by DFT, and not measured, in the plane-wave PAW program VASP 6.6.1 (a patched build), with the tensors as in Szász, Hornos, Marsman and Gali (Phys. Rev. B 88, 075202). Each is under its method's name: the screened hybrid HSE06; DD-PBE0, an unscreened hybrid with a share of 1/ε∞ = 0.22 of exact exchange (with ε∞ from r²SCAN in our DFT code); the meta-GGA r²SCAN; or the GGA PBEsol. With less exact exchange a trapped carrier tends to spread further. The cell has 144 sites, on r²SCAN's lattice from our DFT code, with the Γ point alone, a cutoff of 400 eV and the PAW files C, Hf_sv and O. The starting structure and the spin came from an earlier search over sites, shapes and spins, in r²SCAN and HSE06 in our DFT code. HSE06 relaxed it at that spin, aiming at forces under 0.05 eV/Å. Each method was then made self-consistent at that one structure and spin, from HSE06's orbitals. The contact term includes VASP's perturbative term for the core's polarisation at C and O, which VASP finds with a GGA's potential in every method. It leaves out the frozen core's polarisation at Hf. No quadrupole coupling is given for Hf, as the field gradient there depends too much on the PAW file or on spin–orbit coupling. The calculation is scalar-relativistic, with no spin–orbit coupling, and so has no g shift and no orbital term. It has no vibrations either. Nuclear spins, moments and abundances are from EasySpin's table, after Stone (IAEA INDC(NDS)-0658 and 0650).", "lab_check": "For nuclei other than transition-metal guests' own, the method passed its check against 73 measured couplings of 45 centres: HSE06's median error in a coupling's size was 7%, with 65 within 30%. DD-PBE0's was 7%, r²SCAN's 10% and PBEsol's 19%. HSE06's median error in 16 measured quadrupole couplings' sizes was 8%, and 58 of 71 centres had the point group of their source's model. Signs weren't checked, and many of the measured values were read from abstracts or from others' tables. Another 8 measured centres have no finished calculation.", "known_error": "In tests in HSE06 on a few centres, the largest coupling of the atom with the most spin changed by up to 7% in a cell twice as large (5 centres, in SiC, AlN, Si₃N₄ and HfO₂), by up to 3% with a higher cutoff and finer grids (9 centres), and by under 1% when relaxed further (10). In the first two of those tests, weaker couplings changed by up to 11% and 6%. All of those were at the Γ point. For five more centres in smaller cells of InGaZnO₄, In₂O₃ and ZnO, three of them at a mean-value point, the higher cutoff and finer grids changed none by over 4%. In narrower gaps the spin reaches further, and the errors are larger: for Se⁺ in Si, in PBEsol, 512 sites on a mesh changed the nearest Si's coupling by about 20%, and a weaker one by over a factor of two. Each PAW file was tested on a few small radicals or free ions, against all-electron X2C in PySCF in the same functional, with the coupling's operator by our own code. Each isotope below has VASP's error in a for the worst test with s-like spin, and for the worst with pure p or d spin, whose a comes from polarisation alone, where there was such a test. Those errors are percentages of the all-electron HSE06 value, and a positive one lies on the side away from zero. With p or d spin, much of r²SCAN's and PBEsol's difference from HSE06 in a is this error in the core's treatment, so b and the atoms' spins compare the functionals more fairly. The field gradients weren't tested in that way. Quadrupole couplings of B, Zn, Ga, Ge and In may be somewhat off. Searching 47 defects again, with three times the random moves, found a state that was over 0.1 eV lower at 5 of their 154 stable charges (3%), all in oxides.", "definitions": "Couplings are for H = S·A·I, with the state's whole spin S, and include the sign of the isotope's magnetic moment. The isotropic part a is the contact term. The axial part b is half of the dipolar principal value of largest size, so an axial tensor has a + 2b along its axis and a − b across it. At g = 2, 28.0 MHz splits a line by 1 mT. Vzz is the electric field gradient's principal value of largest size, and η is |Vxx − Vyy|/|Vzz|. In the methods other than HSE06, b and Vzz are from the principal values whose axes lie nearest to HSE06's. An atom's spin is the net spin, in electrons, of all the space that is nearer to it than to any other atom, so a vacancy's is shared among its neighbours. The parts by angular momentum are those within its PAW sphere, which misses much of a diffuse orbital and can take in some of a neighbour's. Places are in Å from the defect's middle. They and the axes are in the Cartesian frame of the primitive cell below. A small v is a vacancy.", "notes": ["In the search this charge was never the lowest, at any Fermi level in the gap, so it would be seen only out of equilibrium, as after light or irradiation."], "structure_in_HSE06": {"in_words": "One C lies between the sites, with 3 O at 1.35 to 1.39 Å and 3 Hf at 2.62 to 2.74 Å.", "atoms_as_element_x_y_z_spin": ["C 0.00 0.00 0.00 0.60", "O 0.90 -0.94 0.39 0.09", "O 0.56 1.15 -0.46 0.10", "O -0.90 -0.57 -0.89 0.07", "O -1.79 -0.88 1.40 0.04", "Hf -0.74 -2.51 0.22 0.00", "Hf 2.58 0.30 -0.40 0.01", "O 1.58 -0.36 -2.18 0.00", "Hf -0.17 0.72 -2.64 0.00", "O -1.62 1.84 -1.52 0.00", "Hf -2.93 0.26 -0.23 0.00", "O 0.10 2.20 2.00 0.01"]}, "spin_on_all_atoms_by_element": {"HSE06": {"C": 0.6, "Hf": 0.04, "O": 0.36}, "DD-PBE0": {"C": 0.6, "Hf": 0.04, "O": 0.36}, "r²SCAN": {"C": 0.6, "Hf": 0.04, "O": 0.36}, "PBEsol": {"C": 0.54, "Hf": 0.06, "O": 0.4}}, "isotopes": {"¹³C": {"I": "1/2", "γ/2π_MHz/T": 10.708, "natural_abundance_percent": 1.07, "tests_on_radicals": {"with s-like spin": {"all_electron_a_in_HSE06_MHz": 288, "VASP's_error_percent": {"HSE06": 1, "r²SCAN": 9, "PBEsol": 5}}, "with pure p spin": {"all_electron_a_in_HSE06_MHz": 83.2, "VASP's_error_percent": {"HSE06": 5, "r²SCAN": 40, "PBEsol": 19}}, "VASP's_error_in_b_in_HSE06_percent": 3}}, "¹⁷O": {"I": "5/2", "γ/2π_MHz/T": -5.774, "Q_barn": -0.0256, "natural_abundance_percent": 0.038, "tests_on_radicals": {"with s-like spin": {"all_electron_a_in_HSE06_MHz": -275, "VASP's_error_percent": {"HSE06": 3, "r²SCAN": 15, "PBEsol": 6}}, "with pure p spin": {"all_electron_a_in_HSE06_MHz": -58.8, "VASP's_error_percent": {"HSE06": 5, "r²SCAN": 69, "PBEsol": 19}}, "VASP's_error_in_b_in_HSE06_percent": 2}}, "¹⁷⁷Hf": {"I": "7/2", "γ/2π_MHz/T": 1.728, "Q_barn": 3.37, "natural_abundance_percent": 18.6, "tests_on_radicals": {"with pure d spin": "none", "with s-like spin": {"all_electron_a_in_HSE06_MHz": 511, "VASP's_error_percent": {"HSE06": 10, "r²SCAN": 10, "PBEsol": 12}}, "VASP's_error_in_b_in_HSE06_percent": -7}}}, "about_the_shells": "No symmetry was imposed on the runs. The approximate point group has those of the crystal's operations that keep the nearby atoms within 0.07 Å (0.2 Å in a flexible network, if its bonds match), and the main spins and their couplings within 15%, in HSE06 or on a mesh if one was run. Spins and tensors are averaged over it, since the supercell and its k-point often have less symmetry than the defect. Where they split like nuclei by more than that, the group found is too low. A shell is the nuclei of one element that lie about as far from the defect's middle and whose principal values match within about 5% of the largest, by symmetry or by chance. Its values are their mean, and its place, neighbours and axis are those of one of them. Only the defect's own atoms, those with the most spin and the most strongly coupled are given, and none that lies nearly as close to the defect's image in the next cell. The values are for one frozen structure, whose spin can be gathered on fewer atoms than ESR finds. A real centre that hops or tunnels between like distortions shows their average, and one on another of the host's sites may differ.", "approximate_point_group": "C1", "shells": [{"nucleus": "¹³C", "count": 1, "role": "the defect's own and the one with the most spin in HSE06", "place_Å": "0.00 0.00 0.00", "neighbours": "3 O at 1.35 to 1.39 Å and 3 Hf at 2.62 to 2.74 Å", "spin_on_each_atom": {"HSE06": 0.601, "DD-PBE0": 0.596, "r²SCAN": 0.602, "PBEsol": 0.54}, "spin_in_its_sphere_in_HSE06": {"s": 0.07, "p": 0.311}, "isotropic_a_MHz": {"HSE06": 463, "DD-PBE0": 459, "r²SCAN": 509, "PBEsol": 407}, "core's_part_of_a_in_HSE06_MHz": -62.0, "axial_b_MHz": {"HSE06": 63.3, "DD-PBE0": 62.8, "r²SCAN": 65.1, "PBEsol": 55.3}, "principal_values_in_HSE06_MHz": [590, 401, 400], "axis_of_b_in_HSE06": "-0.55 0.26 0.80"}, {"nucleus": "¹⁷O", "count": 1, "place_Å": "0.56 1.15 -0.46", "from_the_nearest_atom_with_the_most_spin_Å": 1.36, "neighbours": "1 C at 1.36 Å and 3 Hf at 2.19 to 2.33 Å", "spin_on_each_atom": {"HSE06": 0.099, "DD-PBE0": 0.099, "r²SCAN": 0.096, "PBEsol": 0.1}, "spin_in_its_sphere_in_HSE06": {"s": 0.004, "p": 0.072}, "isotropic_a_MHz": {"HSE06": -35.5, "DD-PBE0": -34.8, "r²SCAN": -42.7, "PBEsol": -29.5}, "core's_part_of_a_in_HSE06_MHz": 13.1, "axial_b_MHz": {"HSE06": -18.4, "DD-PBE0": -18.4, "r²SCAN": -18.3, "PBEsol": -17.3}, "principal_values_in_HSE06_MHz": [-72.4, -17.7, -16.5], "axis_of_b_in_HSE06": "-0.57 0.04 0.82", "quadrupole_coupling_eQVzz/h_MHz": {"HSE06": -7.59, "DD-PBE0": -7.58, "r²SCAN": -7.62, "PBEsol": -7.02}, "η_in_HSE06": 0.29}, {"nucleus": "¹⁷O", "count": 1, "place_Å": "0.90 -0.94 0.39", "from_the_nearest_atom_with_the_most_spin_Å": 1.35, "neighbours": "1 C at 1.35 Å and 3 Hf at 2.23 to 2.41 Å", "spin_on_each_atom": {"HSE06": 0.091, "DD-PBE0": 0.092, "r²SCAN": 0.087, "PBEsol": 0.094}, "spin_in_its_sphere_in_HSE06": {"s": 0.003, "p": 0.065}, "isotropic_a_MHz": {"HSE06": -25.1, "DD-PBE0": -24.4, "r²SCAN": -31.1, "PBEsol": -19.1}, "core's_part_of_a_in_HSE06_MHz": 12.0, "axial_b_MHz": {"HSE06": -16.8, "DD-PBE0": -16.7, "r²SCAN": -16.4, "PBEsol": -15.8}, "principal_values_in_HSE06_MHz": [-58.7, -8.85, -7.75], "axis_of_b_in_HSE06": "-0.60 0.36 0.71", "quadrupole_coupling_eQVzz/h_MHz": {"HSE06": -7.78, "DD-PBE0": -7.76, "r²SCAN": -7.78, "PBEsol": -7.2}, "η_in_HSE06": 0.45}, {"nucleus": "¹⁷O", "count": 1, "place_Å": "-0.90 -0.57 -0.89", "from_the_nearest_atom_with_the_most_spin_Å": 1.39, "neighbours": "1 C at 1.39 Å and 3 Hf at 2.24 to 2.30 Å", "spin_on_each_atom": {"HSE06": 0.072, "DD-PBE0": 0.072, "r²SCAN": 0.07, "PBEsol": 0.073}, "spin_in_its_sphere_in_HSE06": {"s": 0.003, "p": 0.05}, "isotropic_a_MHz": {"HSE06": -23.1, "DD-PBE0": -22.8, "r²SCAN": -29.4, "PBEsol": -19.4}, "core's_part_of_a_in_HSE06_MHz": 9.21, "axial_b_MHz": {"HSE06": -13.5, "DD-PBE0": -13.4, "r²SCAN": -13.4, "PBEsol": -12.5}, "principal_values_in_HSE06_MHz": [-50.1, -10.3, -9.02], "axis_of_b_in_HSE06": "-0.26 0.41 0.87", "quadrupole_coupling_eQVzz/h_MHz": {"HSE06": -7.53, "DD-PBE0": -7.52, "r²SCAN": -7.54, "PBEsol": -7.01}, "η_in_HSE06": 0.18}, {"nucleus": "¹⁷O", "count": 1, "place_Å": "-1.79 -0.88 1.40", "from_the_nearest_atom_with_the_most_spin_Å": 2.44, "neighbours": "4 Hf at 2.10 to 2.29 Å", "spin_on_each_atom": {"HSE06": 0.044, "DD-PBE0": 0.045, "r²SCAN": 0.044, "PBEsol": 0.05}, "spin_in_its_sphere_in_HSE06": {"s": 0.003, "p": 0.03}, "isotropic_a_MHz": {"HSE06": -22.5, "DD-PBE0": -22.2, "r²SCAN": -24.9, "PBEsol": -19.7}, "core's_part_of_a_in_HSE06_MHz": 4.95, "axial_b_MHz": {"HSE06": -6.68, "DD-PBE0": -6.73, "r²SCAN": -6.93, "PBEsol": -7.07}, "principal_values_in_HSE06_MHz": [-35.9, -15.8, -15.8], "axis_of_b_in_HSE06": "0.76 0.57 -0.32", "quadrupole_coupling_eQVzz/h_MHz": {"HSE06": -1.26, "DD-PBE0": -1.26, "r²SCAN": -1.24, "PBEsol": -1.17}, "η_in_HSE06": 0.73}, {"nucleus": "¹⁷⁷Hf", "count": 1, "place_Å": "2.58 0.30 -0.40", "from_the_nearest_atom_with_the_most_spin_Å": 2.62, "neighbours": "7 O at 2.03 to 2.23 Å and 1 C at 2.62 Å", "spin_on_each_atom": {"HSE06": 0.006, "DD-PBE0": 0.006, "r²SCAN": 0.007, "PBEsol": 0.009}, "spin_in_its_sphere_in_HSE06": {"d": 0.004}, "isotropic_a_MHz": {"HSE06": 13.9, "DD-PBE0": 14.2, "r²SCAN": 13.4, "PBEsol": 16.6}, "axial_b_MHz": {"HSE06": -0.61, "DD-PBE0": -0.61, "r²SCAN": -0.56, "PBEsol": -0.62}, "principal_values_in_HSE06_MHz": [15.0, 14.0, 12.7]}, {"nucleus": "¹⁷⁷Hf", "count": 1, "place_Å": "-3.34 -1.92 2.36", "from_the_nearest_atom_with_the_most_spin_Å": 4.52, "neighbours": "7 O at 2.01 to 2.33 Å", "spin_on_each_atom": {"HSE06": 0.005, "DD-PBE0": 0.005, "r²SCAN": 0.006, "PBEsol": 0.007}, "spin_in_its_sphere_in_HSE06": {"p": 0.001, "d": 0.005}, "isotropic_a_MHz": {"HSE06": 12.2, "DD-PBE0": 12.5, "r²SCAN": 13.0, "PBEsol": 14.8}, "axial_b_MHz": {"HSE06": 0.95, "DD-PBE0": 0.97, "r²SCAN": 0.95, "PBEsol": 1.16}, "principal_values_in_HSE06_MHz": [14.1, 11.3, 11.2], "axis_of_b_in_HSE06": "0.77 0.54 -0.34"}, {"nucleus": "¹⁷O", "count": 1, "place_Å": "-2.21 1.72 1.11", "from_the_nearest_atom_with_the_most_spin_Å": 3.01, "neighbours": "4 Hf at 2.10 to 2.26 Å", "spin_on_each_atom": {"HSE06": 0.018, "DD-PBE0": 0.018, "r²SCAN": 0.018, "PBEsol": 0.021}, "spin_in_its_sphere_in_HSE06": {"s": 0.001, "p": 0.012}, "isotropic_a_MHz": {"HSE06": -5.24, "DD-PBE0": -5.15, "r²SCAN": -6.04, "PBEsol": -4.62}, "core's_part_of_a_in_HSE06_MHz": 2.05, "axial_b_MHz": {"HSE06": -2.81, "DD-PBE0": -2.84, "r²SCAN": -2.99, "PBEsol": -3.05}, "principal_values_in_HSE06_MHz": [-10.9, -2.47, -2.39], "axis_of_b_in_HSE06": "0.82 -0.46 -0.33", "quadrupole_coupling_eQVzz/h_MHz": {"HSE06": -0.73, "DD-PBE0": -0.73, "r²SCAN": -0.72, "PBEsol": -0.73}, "η_in_HSE06": 0.47}], "agreement_between_methods": {"about": "Each is against HSE06. The overlap is 1 − Σ|s − s′|/Σ(|s| + |s′|) over all atoms, and is 1 where their spins are the same. The counts and the mean are over the shells above that have a principal value of 5 MHz or more in HSE06, and the mean is of the changes' sizes, in the principal value whose axis lies nearest to that of HSE06's largest. DD-PBE0 has nearly HSE06's share of exact exchange in this host, so their agreement is little test.", "DD-PBE0": {"overlap_of_the_atoms'_spins": 1.0, "shells_with_the_same_sign_of_a": "8 of 8", "same_strongest_shell": true, "mean_change_in_the_largest_principal_value_percent": 1}, "r²SCAN": {"overlap_of_the_atoms'_spins": 0.99, "shells_with_the_same_sign_of_a": "8 of 8", "same_strongest_shell": true, "mean_change_in_the_largest_principal_value_percent": 8}, "PBEsol": {"overlap_of_the_atoms'_spins": 0.94, "shells_with_the_same_sign_of_a": "8 of 8", "same_strongest_shell": true, "mean_change_in_the_largest_principal_value_percent": 12}}, "host_crystal": {"space_group": "P2_1/c", "primitive_cell_Å": ["5.1136 0.0000 -0.0068", "0.0000 5.1816 0.0000", "-0.8647 0.0000 5.2237"], "supercell_matrix": [[-1, 2, -1], [1, 2, 1], [2, -1, -1]], "nearest_image_Å": 12.4}, "run_times": ["a rough start in PBEsol or PBEsol+U, an HSE06 relaxation, and the couplings in HSE06 and then in the three other methods, in VASP (145 atoms): 5,733 s on 16 vCPUs (Intel Xeon)."]}